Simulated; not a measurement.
{"formula": "BaRhF5", "space_group": "C2/c", "property": "Bader charges", "method": {"name": "r²SCAN, with Bader's analysis of the density", "program": "our DFT code", "known_error": "In our tests on over 100 crystals, our DFT code's and VASP's mean charges of an element differed by 0.01 e in the median, and by about 0.3 e at most, in perchlorates, where our DFT code's match a calculation with all the electrons."}, "notes": ["Sites are numbered by element in the order of the structure's list, and are given only where an element's atoms differ by 0.05 e or more.", "A Bader charge is not an oxidation state: in a salt it's usually smaller, and in an alloy it also counts how the atoms share the space.", "Our own script averages the atoms' charges, and gives any maximum of the density on a bond between two like atoms of a non-metal or metalloid to those atoms."], "caution": "The crystal's structure or ground state is in some doubt; see the notes after the results.", "structure": {"cell": {"a": 9.84, "b": 7.193, "c": 7.913, "beta": 115.03}, "sites": [["Ba", "4e", 0, 0.4513, 0.25], ["Rh", "4a", 0, 0, 0], ["F", "4e", 0, 0.0683, 0.25], ["F", "8f", 0.0209, 0.2711, 0.9716], ["F", "8f", 0.2181, 0.0331, 0.6177]], "relaxed_in": "r²SCAN", "starting_structure": "a calculated one from the Alexandria database"}, "values": {"mean_charges_e": {"Ba": 1.76, "Rh": 1.71, "F": -0.69}, "charges_of_unlike_sites_e": {"F1": -0.64, "F2": -0.71, "F3": -0.7}, "mean_basin_volumes_Å3": {"Ba": 25.0, "Rh": 12.3, "F": 16.3}}, "ground_state": {"method": "r²SCAN", "program": "our DFT code", "energy_above_hull_meV_per_atom": 118, "magnetic_order": "none"}, "notes_on_the_results": {"notes": ["The basins leave out 6% of the cell, where the density is under 0.001 electrons per bohr³.", "The remaining notes are on the crystal's structure and ground state.", "The crystal lies 118 meV per atom above another structure of this formula, one built by analogy with a form of BaMnF₅, in space group P2_12_12_1.", "In our tests on compounds of Rh, Ir, Pd, Pt or Au with oxygen or a halogen, so narrow a gap in r²SCAN was typically 45 to 65% narrower than HSE06's, which may itself be too wide."]}, "run_times": {"this_property": ["Our DFT code, r²SCAN single point with Bader charges (14 atoms, 144 k-points): 22 s on 4 vCPUs (AMD EPYC)."]}}